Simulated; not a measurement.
{"formula": "Sr2Cu2CoAlO7", "space_group": "Ima2", "property": "magnetic ground state among collinear orders", "method": {"name": "r²SCAN+U (U = 3 eV on Cu and 2.3 eV on Co)", "program": "dft", "known_error": "On oxides and halides with a U in our tests, it told rightly whether a magnet has a net moment or is an antiferromagnet in 158 of 184, missed measured ordered moments by 0.3 μB on average, and gave an order to 10 of 11 that really have none. Its competing phases and elements may have used any of our builds. Put on one zero, their energies agreed within 0.13 meV per atom in nine of ten, but about one magnetic run in fifty ended in another state."}, "notes": ["The moments are spins alone, and a site's is that within a sphere whose radius is about 0.4 of its atom's shortest bond.", "A label such as O4 counts that element's sites, in the structure's order.", "In our tests on ten oxides and oxychlorides of divalent Cu, the gap in r²SCAN with a U missed measured ones by 0.4 eV on average, and was from 1.0 too narrow to 0.4 too wide.", "Where Cu is beyond divalent, the gap and the moments can be false: r²SCAN with a U gave both to LaCuO₃, whose films are paramagnetic metals (Wang et al., arXiv:2504.07369, 2025)."], "caution": "Some of these results are doubtful; see the notes after them.", "values": {"magnetic_order": "antiferromagnetic", "kind_of_order_is_decided_in_this_method": true, "net_moment_μB_per_formula_unit": 0.0, "site_moments_μB": {"Cu": [0.62, -0.62], "Co": [2.77, -2.77], "O4": [0.22, -0.22]}, "list_of_orders": [{"order": "the ground state's order (spins opposed in all of the Cu–Cu pairs at 2.77 Å, all of the Co–Co pairs at 3.32 Å, all of the Cu–Cu pairs at 3.77 Å and none of the Co–Cu pairs at 4.28 Å)", "energy_meV_per_magnetic_atom": -92}, {"order": "spins opposed in none of the Cu–Cu pairs at 2.77 Å, all of the Co–Co pairs at 3.32 Å, all of the Cu–Cu pairs at 3.77 Å and none of the Co–Cu pairs at 4.28 Å", "energy_meV_per_magnetic_atom": -90}, {"order": "spins opposed in all of the Cu–Cu pairs at 2.77 Å, all of the Co–Co pairs at 3.32 Å, all of the Cu–Cu pairs at 3.77 Å and all of the Co–Cu pairs at 4.28 Å", "energy_meV_per_magnetic_atom": -89}, {"order": "parallel spins", "energy_meV_per_magnetic_atom": 0}, {"order": "Co opposed to Cu (spins opposed in none of the Cu–Cu pairs at 2.77 Å, none of the Co–Co pairs at 3.32 Å, none of the Cu–Cu pairs at 3.77 Å and all of the Co–Cu pairs at 4.28 Å)", "energy_meV_per_magnetic_atom": 2.7}]}, "structure": {"cell": {"a": 22.619, "b": 5.338, "c": 5.288}, "sites": [["Sr", "8c", 0.1497, 0.0099, 0], ["Cu", "8c", 0.0604, 0.5006, 0.007], ["Co", "4b", 0.25, 0.561, 0.9644], ["Al", "4a", 0, 0, 0.0065], ["O", "4b", 0.25, 0.6083, 0.6057], ["O", "8c", 0.0542, 0.1781, 0.1853], ["O", "8c", 0.0549, 0.6772, 0.3303], ["O", "8c", 0.1724, 0.025, 0.515]], "relaxed_in": "r²SCAN+U (U = 3 eV on Cu and 2.3 eV on Co)", "starting_structure": "a calculated one from the Materials Project"}, "ground_state": {"method": "r²SCAN+U", "program": "dft", "energy_above_hull_meV_per_atom": 81}, "notes_on_the_results": {"notes": ["By their coarse meshes of k-points, the list's energies can be several meV off.", "Spins are opposed in all of the Cu–Cu pairs at 2.73 Å and in all of the Co–Co pairs at 3.33 Å. The pairs that O bridges at over 140° are Cu–O–Cu at 3.76 Å (147°), all opposed; and Co–O–Cu at 4.31 Å (160°), all parallel.", "This is the lowest state found from 22 collinear starts. The list's distances and energies, per Cu or Co atom, are from rougher runs with fewer k-points, on the structure relaxed from parallel spins. With the two compared states relaxed and with the full k-points, this state lies 96 meV per Cu or Co atom below parallel spins. The list leaves out further states, from −89 up. In the list, the states at 0 and +2.7 are metals.", "The electrons with a U may settle in several states, and this is the lowest that a search found in this cell."]}}